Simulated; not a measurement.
{"formula": "SrGaTaO5", "space_group": "C2/c", "property": "point defect", "of": {"defect": "Fe on Ta's site"}, "method": {"name": "HSE06 supercell at one k-point, with the atoms held where r²SCAN left them after a search in PBEsol, and corrected for its size", "program": "VASP 6.6.1, with our DFT code for the band gap and the permittivities, and pydefect 0.10.1 for the correction", "known_error": "Twelve levels of V to Ni in five semiconductors, none an oxide or halide, lay 0.2 eV too near the valence band on average and up to 0.75."}, "notes": ["Charges from +1 to −3 were calculated, in a supercell of 80 atoms whose images lie 10.5 Å apart. There, at one mean-value k-point, away from Γ, VASP relaxed 24 defect structures with PBEsol, and then, with r²SCAN, the best at each charge that the defect held. A relaxation stops, often at its first step in the second functional, once it is predicted to gain under 4 meV more in the first or 8 meV in the second, and that gain is counted. One that runs out of steps may have up to 50 meV left. The size correction (after Kumagai and Oba) uses a static permittivity of 13 to 38 by axis.", "Where Fe has a partly filled d or f shell, its levels are less sure, since its structures and spins come from semilocal functionals, and a hybrid too can misplace such a shell.", "Only the nearest neighbours are listed, so longer bonds may be left out.", "The remaining notes are on the crystal's structure and ground state.", "In a wide-gap oxide of Ti, V, Nb, Ta, Mo or W, the gap in r²SCAN is typically 0 to 15% below the measured edge of absorption, by our tests."], "caution": "Some of these results are doubtful; see the notes after them.", "values": {"host_band_gap_eV": 5.22, "stable_charges": [1, 0, -1, -2, -3], "transition_levels": [{"charges": "+1/0", "above_valence_band_eV": 0.64, "below_conduction_band_eV": 4.58}, {"charges": "0/-1", "above_valence_band_eV": 1.43, "below_conduction_band_eV": 3.79}, {"charges": "-1/-2", "above_valence_band_eV": 1.79, "below_conduction_band_eV": 3.44}, {"charges": "-2/-3", "above_valence_band_eV": 4.63, "below_conduction_band_eV": 0.59}]}, "structure": {"cell": {"a": 6.912, "b": 9.239, "c": 7.482, "beta": 113.98}, "sites": [["Sr", "4e", 0, 0.3301, 0.25], ["Ga", "4e", 0, 0.6864, 0.25], ["Ta", "4a", 0, 0, 0], ["O", "4e", 0, 0.062, 0.25], ["O", "8f", 0.0961, 0.2008, 0.5999], ["O", "8f", 0.2003, 0.4402, 0.9129]], "relaxed_in": "r²SCAN", "starting_structure": "a calculated one from the Alexandria database"}, "ground_state": {"method": "r²SCAN", "program": "our DFT code", "energy_above_hull_meV_per_atom": 0, "magnetic_order": "none"}, "notes_on_the_results": {"notes": ["VASP then ran HSE06 on five of the defect's structures and on the perfect cell, with the atoms held. Those are the states that were stable in r²SCAN or might become so, with any other spin that lay lowest in PBEsol but that neither of the two could hold, and the hybrid hasn't tested any other charge. The valence-band top is the perfect cell's highest level, moved by r²SCAN's step from its k-point to the true top, and the gap of 5.2 eV is HSE06's by our DFT code. These values leave out spin–orbit coupling, which narrows the ground state's gap by 0.05 eV.", "As the Fermi level rises through the gap, the defect's charge goes from +1 to 0, then −1, then −2, then −3. (+1/0) lies 0.64 eV above the valence-band top and 4.58 eV below the conduction-band bottom. (0/−1) lies 1.43 eV above the valence-band top and 3.79 eV below the conduction-band bottom. (−1/−2) lies 1.79 eV above the valence-band top and 3.44 eV below the conduction-band bottom. (−2/−3) lies 4.63 eV above the valence-band top and 0.59 eV below the conduction-band bottom.", "Counting from the valence-band top, the study from r²SCAN's energies, in the same gap, has (+1/0) at 0.92 eV; (0/−1) at 2.15 eV; (−1/−2) at 2.44 eV; (−2/−3) at 4.87 eV.", "At a charge of −3, with four unpaired electrons and 94% of the atoms' spin on one Fe, it has 6 O at 1.99 to 2.21 Å, where Ta had 6 O at 1.96 to 2.01 Å. At a charge of −2, with five unpaired electrons and 87% of the atoms' spin on one Fe, it has 6 O at 1.97 to 2.07 Å, where Ta had 6 O at 1.96 to 2.01 Å. At a charge of −1, with four unpaired electrons and 91% of the atoms' spin on one Fe, it has 6 O at 1.86 to 2.10 Å, where Ta had 6 O at 1.96 to 2.01 Å. At a charge of 0, with three unpaired electrons and 92% of the atoms' spin on one Fe, it has 6 O at 1.83 to 1.92 Å, where Ta had 6 O at 1.96 to 2.01 Å. At a charge of +1, with four unpaired electrons and 69% of the atoms' spin on one Fe, it has 6 O at 1.81 to 1.91 Å, where Ta had 6 O at 1.96 to 2.01 Å.", "At a charge of +1, HSE06 leaves a force of 2.3 eV/Å, net of any in the perfect cell, on an atom, so that state might gain up to some tenths of an eV by relaxing.", "In r²SCAN another spin lay about as low at a charge of −1. The hybrid may not have been run with that spin, so such a charge may be more stable than it seems here.", "In the study in r²SCAN, the last hole at a charge of +1 is bound hardly more deeply, if at all, than one that traps itself in the perfect crystal, which gains 0.84 eV with its self-interaction avoided. So it may belong or pass to the host, and that charge may not be stable. In such a compound of Ta, HSE06's gap may be too wide as well as too narrow, and the levels' depths err with it."]}, "run_times": {"this_property": ["Our DFT code, r²SCAN single point (16 atoms, 45 k-points): 3 s on 4 vCPUs (AMD EPYC 9R05).", "Our DFT code, HSE06 single point with band energies (16 atoms, 24 k-points, bands at 1 k-point): 41 s on 16 vCPUs (AMD EPYC).", "Our DFT code, r²SCAN single point with band energies (16 atoms, 100 k-points, bands at 4 k-points): 12 s on 4 vCPUs (Intel Xeon 6975P-C).", "Our DFT code, r²SCAN DFPT Γ-point phonons, permittivity and Born charges with their ground state (16 atoms, 45 k-points, further k-points of its own for the field's response): 27 s on 16 vCPUs (AMD EPYC).", "pydefect, finite-size charge corrections, 29 runs: 2 to 3 s each on 4 vCPUs, summing to 70 s.", "Its runs, timed or not, include those on the perfect crystal, and the semilocal search for the defect's structures."]}}